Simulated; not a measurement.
{"formula": "CaLaPd5Sb2", "space_group": "P4/mmm", "property": "optical response and colour of a metal", "method": {"name": "r²SCAN", "program": "dft", "known_error": "In our tests on 21 metals, its reflectance near 633 nm missed the measured one by 4 percentage points in the median, but by 19 to 28 in copper, TiN and AuAl₂, and in an earlier test by 38 in VN."}, "notes": ["The spectrum is that of independent particles, without local fields or spin–orbit coupling. The free electrons' damping isn't calculated, but taken as 0.1 eV. The transitions between bands are smeared by 0.1 eV, and their lifetimes, which would smooth peaks and dips, are left out.", "A reflectance is a flat surface's at normal incidence, and the colour is that of its mirror reflection in daylight. They and ε are means over polarisations. The film is free-standing and has that mean ε, and the sunlight is AM1.5G. The sphere is far smaller than the wavelength, and a value for a range is a mean over photon energy.", "r²SCAN misplaces the f levels of La, so the transitions from or to them are unreliable.", "The lowest plasmon is taken as the first energy at which ε₁ rises through zero with an ε₂ under 2, or under 5 if that zero is sharp. The strongest peak of energy loss can lie far higher. Over 8 eV ε₁ often grazes zero, so the plasmon can be many eV wide, and another zero could have counted. Its energy hasn't been tested against measurement."], "structure": {"cell": {"a": 4.626, "c": 8.698}, "sites": [["Ca", "1a", 0, 0, 0], ["La", "1b", 0, 0, 0.5], ["Pd", "1c", 0.5, 0.5, 0], ["Pd", "4i", 0, 0.5, 0.2027], ["Sb", "2h", 0.5, 0.5, 0.3346]], "relaxed_in": "r²SCAN", "starting_structure": "a calculated one from the Alexandria database"}, "values": {"unscreened_plasma_energy_of_free_electrons_eV": 3.66, "least_unscreened_plasma_energy_over_polarisations_eV": 3.5, "polarisation_of_plasmon_and_onset": "along c", "lowest_plasmon_eV": 11.08, "interband_onset_eV": null, "reflectance_percent": {"450 nm": 47, "550 nm": 53, "633 nm": 53, "650 nm": 55}, "permittivity_at_633_nm": {"ε1": -2.4, "ε2": 14}, "interband_ε2": {"0.5 eV": 48, "0.75 eV": 38, "1 eV": 39, "1.25 eV": 33, "1.5 eV": 20, "2 eV": 13, "3 eV": 9.9, "5 eV": 5.7}, "plasmonic_quality_−ε1/ε2_at_633_nm": 0.18, "colour_CIELAB": {"L*": 77, "a*": -2, "b*": 4, "C*": 5}, "sunlight_absorbed_by_an_opaque_piece_percent": 42, "daylight_through_a_10_nm_film_percent": 30, "width_of_hyperbolic_range_eV": 0.0, "absorption_of_a_small_sphere_in_water_um2_per_um3": {"400 to 700 nm": 21, "700 to 1350 nm": 5.8}, "mean_interband_ε2_from_800_to_2500_nm": 34}, "ground_state": {"method": "r²SCAN", "program": "dft", "energy_above_hull_meV_per_atom": 102, "magnetic_order": "none"}, "notes_on_the_results": {"notes": ["The free electrons' plasma energy is 3.66 eV (3.5 across c and 3.9 along c). The plasmon is given for light polarised along c, where the crystal conducts best. That polarisation's ε₁ first rises through zero at 0.58 eV, but with an ε₂ of 47 that is too damped to count as a plasmon. The lowest zero that is sharp, or has little loss, is the plasmon at 11.08 eV.", "Up to 8 eV, the mean ε₂ of the transitions between bands has a local peak of 6.3 at 6.7 eV. For light polarised along c, the ε₂ of the transitions between bands is already over 1 at 0.3 eV, the lowest energy that is looked at, so no onset is given. A clear window, in which it stays under 1 just above the plasmon, is looked for only where the plasmon lies under 5 eV.", "At 633 nm, by axis, ε is 1.3 + 14i across c and −9.9 + 12i along c. Depending on the polarisation, it reflects 47% across c and 66% along c, a contrast of 20 points by the unrounded values.", "The absorption of a small sphere of it in water has no strong, clear peak between 0.5 and 5 eV, but rises to 66 μm² per μm³ by 5 eV. The sphere's plasmon needs ε₁ near −3.5 and a small ε₂.", "From 5.87 eV to 6.75 eV, ε₁ is negative for one polarisation and positive for another, and that is the widest of several such stretches. But to count as hyperbolic it has to be larger in size than ε₂ in both, and no such range is 0.05 eV wide. Within that stretch it comes nearest at 6.08 eV, where ε is 2.0 + 6.1i across c and −0.96 + 5.3i along c."]}, "run_times": {"this_property": ["r²SCAN single point with independent-particle optics (9 atoms, 384 k-points, 192-point k-mesh for the optics, 167 bands, k·p interpolation between the k-points): 2.2 min on 4 vCPUs (Intel Xeon)."]}}